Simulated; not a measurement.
{"material": "amorphous Al₀.₈Ta₀.₂O₁.₇ on Si", "family": "amorphous insulators on silicon, germanium and other cubic channels", "design": {"channel": "Si", "host": "Al", "guest": "Ta", "share": 0.2, "nitrogen": 0}, "what": "one periodic stack of amorphous Al₀.₈Ta₀.₂O₁.₇ and Si(001), with two interfaces", "formula": "Al40Ta10O101Si88", "method": "A stack is periodic, with two abrupt interfaces on Si(001), and has no native oxide, interlayer, hydrogen or fixed charge. The insulator has just enough extra anions to take the electrons of the faces' cut bonds. The insulator was melted and quenched between the faces by the learned potential PET-MAD, with every mass set to 25 u, under restraints that keep the channel whole, its back bonds free of anions, the anions apart and the film unpolarised. Then r²SCAN relaxed it for up to about eight steps at one k-point, with the channel's inner planes held, and lined up the two sides by the potentials at their atoms. The insulator's edges are medians over 6 cells of the glass alone, which PET-MAD quenched and r²SCAN relaxed. They are from PBE0 with 1/ε∞ of exact exchange, in one snapshot of PET-MAD's zero-point and 300 K vibrations. The channel's edges are HSE06's at r²SCAN's lattice, with the valence edge raised as spin–orbit coupling raises r²SCAN's. The code is our DFT code, but for the channel's lattice and spin–orbit shift and the glass's ε∞, which are VASP's.", "check_against_measurements": {"summary": "This method failed its check, against internal photoemission from one group on 12 channels and photoemission from seven groups on silicon. Between channels, a change in the insulator's conduction edge over the channel's valence edge was 0.68 eV off (root mean square), where 0.5 was allowed and predicting no change gives 0.70. A change of insulator was 0.69 eV off for electrons, against 0.64, and 0.87 for holes, against 0.92. Without silica, both were about twice as far off as predicting no change. Against internal photoemission, the conduction edges of insulators other than silica lay 0.5 eV too low on silicon, on average, and 0.5 eV too high on germanium. Barriers for holes were 0.7 eV too high on average, and Al₂O₃'s and HfO₂'s on silicon 0.9 to 2.3 eV too high. Nine of the alloy channels weren't compared, SiGe among them. The channel's gap, which the barrier for electrons subtracts, is unchecked, as are the density, the permittivity and the bonds.", "properties": {}}, "caveats": ["The potential feels no long-range field, and it sets where the ions near the interface end up, and so the interface's dipole. Melting eight pairs again in r²SCAN moved their mean barriers by up to 0.7 eV, and the standard errors leave that out.", "A stack has a gap if r²SCAN gives it over 0.3 eV at its one k-point. The others are averaged in, and the mean is unsound if they are the majority.", "By our own rule, a cell is partly crystallised if its cations' strongest Bragg peak is over half a perfect crystal's. Glassy ones have 0.15 to 0.4 of it, and some lie between.", "The hybrid's gaps of these glasses can miss those of real films by about 2 eV either way. Silica's is 9.9 eV against a measured 8.9 (Afanas'ev and Stesmans, 2000)."], "why_null": "On silicon, melts by this potential put the conduction edges of Al₂O₃, AlN and ZrO₂ 0.9 to 1.7 eV below those from internal photoemission, so such melts' barriers are left null where the cations are mostly Al or mostly Zr.", "against_photoemission": "This very pair wasn't compared. In the check's Al₂O₃ on Si, the insulator's conduction edge over the channel's valence edge is 1.37 eV below the median of 4 series of measurements (whose values span 0.6 eV), and the barrier for holes is 1.87 eV above the median of 6 series of measurements (whose values span 1.0 eV). This design may miss by another amount.", "this_stack": {"electron_barrier_ev": null, "hole_barrier_ev": null, "r2scan_gap_at_one_k_point_ev": 0.48}, "mean_of_all_stacks": {"electron_barrier_ev": null, "hole_barrier_ev": null, "percent_with_a_gap": 60.0}, "partly_crystallised": false, "strongest_bragg_peak_of_the_cations": 0.202, "mean_atom_of_the_channel_faces": {"bonds_to_insulator_anions": 2.0, "bonds_to_insulator_cations": 0.0, "bonds_along_the_face": 0.0, "share_with_under_four_bonds": 0.0}, "largest_force_left_ev_angstrom": 1.034, "quench_ps": 13.8, "structure_from_learned_potential": {"lattice_angstrom": [[10.88, 0.0, 0.0], [0.0, 10.88, 0.0], [0.0, 0.0, 32.677]], "sites_fractional": [["Si", 0.9834, 0.9671, 0.4148], ["Si", 0.2854, 0.2861, 0.4181], ["Si", 0.9726, 0.4914, 0.4176], ["Si", 0.2728, 0.755, 0.4168], ["Si", 0.4594, 0.9845, 0.4156], ["Si", 0.7816, 0.2661, 0.4159], ["Si", 0.4928, 0.4917, 0.4144], ["Si", 0.7577, 0.7827, 0.4203], ["Si", 0.1265, 0.3844, 0.379], ["Si", 0.3662, 0.1309, 0.3736], ["Si", 0.1253, 0.8606, 0.3749], ["Si", 0.3809, 0.6249, 0.3722], ["Si", 0.6287, 0.3697, 0.3761], ["Si", 0.8832, 0.1203, 0.375], ["Si", 0.6207, 0.887, 0.3769], ["Si", 0.8622, 0.6312, 0.3772], ["Si", 0.0067, 0.2526, 0.3349], ["Si", 0.2435, 0.9976, 0.3335], ["Si", 0.9956, 0.7441, 0.3334], ["Si", 0.2496, 0.5011, 0.3334], ["Si", 0.5017, 0.2484, 0.3333], ["Si", 0.7495, 0.0038, 0.3336], ["Si", 0.5048, 0.7548, 0.3332], ["Si", 0.7478, 0.5002, 0.3339], ["Si", 0.125, 0.125, 0.2913], ["Si", 0.375, 0.375, 0.2913], ["Si", 0.125, 0.625, 0.2913], ["Si", 0.375, 0.875, 0.2913], ["Si", 0.625, 0.125, 0.2913], ["Si", 0.875, 0.375, 0.2913], ["Si", 0.625, 0.625, 0.2913], ["Si", 0.875, 0.875, 0.2913], ["Si", 0.0, 0.0, 0.2497], ["Si", 0.25, 0.25, 0.2497], ["Si", 0.0, 0.5, 0.2497], ["Si", 0.25, 0.75, 0.2497], ["Si", 0.5, 0.0, 0.2497], ["Si", 0.75, 0.25, 0.2497], ["Si", 0.5, 0.5, 0.2497], ["Si", 0.75, 0.75, 0.2497], ["Si", 0.125, 0.375, 0.2081], ["Si", 0.375, 0.125, 0.2081], ["Si", 0.125, 0.875, 0.2081], ["Si", 0.375, 0.625, 0.2081], ["Si", 0.625, 0.375, 0.2081], ["Si", 0.875, 0.125, 0.2081], ["Si", 0.625, 0.875, 0.2081], ["Si", 0.875, 0.625, 0.2081], ["Si", 0.0, 0.25, 0.1665], ["Si", 0.25, 0.0, 0.1665], ["Si", 0.0, 0.75, 0.1665], ["Si", 0.25, 0.5, 0.1665], ["Si", 0.5, 0.25, 0.1665], ["Si", 0.75, 0.0, 0.1665], ["Si", 0.5, 0.75, 0.1665], ["Si", 0.75, 0.5, 0.1665], ["Si", 0.125, 0.125, 0.1249], ["Si", 0.375, 0.375, 0.1249], ["Si", 0.125, 0.625, 0.1249], ["Si", 0.375, 0.875, 0.1249], ["Si", 0.625, 0.125, 0.1249], ["Si", 0.875, 0.375, 0.1249], ["Si", 0.625, 0.625, 0.1249], ["Si", 0.875, 0.875, 0.1249], ["Si", 0.0009, 0.9995, 0.0829], ["Si", 0.2493, 0.2512, 0.0826], ["Si", 0.0071, 0.4925, 0.0817], ["Si", 0.2466, 0.7554, 0.0833], ["Si", 0.5079, 0.9938, 0.0853], ["Si", 0.7456, 0.2551, 0.0848], ["Si", 0.5016, 0.5001, 0.0825], ["Si", 0.7524, 0.7473, 0.0823], ["Si", 0.1291, 0.3648, 0.0354], ["Si", 0.3836, 0.1225, 0.0475], ["Si", 0.1287, 0.8844, 0.0389], ["Si", 0.3743, 0.6281, 0.0437], ["Si", 0.6298, 0.3802, 0.04], ["Si", 0.8682, 0.1263, 0.0461], ["Si", 0.6312, 0.8752, 0.0406], ["Si", 0.8825, 0.623, 0.0421], ["Si", 0.9705, 0.2486, 0.9993], ["Si", 0.2859, 0.9929, 0.0017], ["Si", 0.0235, 0.7322, 0.0014], ["Si", 0.2352, 0.5279, 0.9998], ["Si", 0.5205, 0.2257, 0.0056], ["Si", 0.7344, 0.0258, 0.0005], ["Si", 0.479, 0.7728, 0.0035], ["Si", 0.7859, 0.478, 0.9993], ["O", 0.211, 0.6484, 0.8096], ["O", 0.5575, 0.5648, 0.4509], ["O", 0.9278, 0.2217, 0.8917], ["O", 0.9451, 0.3827, 0.7742], ["O", 0.9422, 0.9591, 0.894], ["O", 0.0767, 0.3342, 0.6617], ["O", 0.0724, 0.1048, 0.6063], ["O", 0.7677, 0.3273, 0.8233], ["O", 0.6985, 0.3529, 0.9025], ["O", 0.6864, 0.7587, 0.4629], ["Al", 0.8151, 0.4608, 0.7983], ["Al", 0.5468, 0.3042, 0.9195], ["O", 0.4503, 0.7906, 0.5937], ["O", 0.2741, 0.0742, 0.9611], ["Ta", 0.6876, 0.5407, 0.9007], ["O", 0.8332, 0.8652, 0.8192], ["O", 0.4781, 0.1595, 0.5394], ["O", 0.9933, 0.6396, 0.5454], ["Al", 0.1654, 0.444, 0.6284], ["Al", 0.2104, 0.3647, 0.5543], ["Al", 0.8112, 0.903, 0.7097], ["O", 0.7313, 0.112, 0.8866], ["O", 0.0863, 0.1892, 0.8258], ["O", 0.6418, 0.6748, 0.5442], ["O", 0.4726, 0.9709, 0.7454], ["O", 0.299, 0.519, 0.954], ["O", 0.2131, 0.9594, 0.7376], ["O", 0.4611, 0.8328, 0.5099], ["Al", 0.3261, 0.136, 0.9159], ["O", 0.5737, 0.6628, 0.7078], ["O", 0.8392, 0.29, 0.7036], ["Al", 0.9965, 0.9568, 0.5962], ["Al", 0.2357, 0.1132, 0.5922], ["O", 0.5663, 0.2738, 0.6176], ["O", 0.3596, 0.2048, 0.7249], ["Al", 0.2618, 0.2305, 0.7655], ["O", 0.6791, 0.7469, 0.6295], ["O", 0.4586, 0.2735, 0.963], ["O", 0.8724, 0.8763, 0.4303], ["Ta", 0.8409, 0.2368, 0.5137], ["O", 0.7519, 0.7437, 0.9099], ["O", 0.0564, 0.014, 0.4542], ["O", 0.7566, 0.2144, 0.4633], ["O", 0.5791, 0.0038, 0.6032], ["O", 0.4184, 0.588, 0.5147], ["O", 0.3885, 0.3907, 0.4292], ["Al", 0.4546, 0.4169, 0.6175], ["Al", 0.3752, 0.8741, 0.8744], ["O", 0.4248, 0.3814, 0.6697], ["O", 0.3283, 0.7431, 0.8992], ["Al", 0.4343, 0.0045, 0.7955], ["O", 0.5283, 0.7191, 0.9597], ["O", 0.0788, 0.3654, 0.5873], ["O", 0.3695, 0.8685, 0.4263], ["O", 0.9455, 0.983, 0.7097], ["Ta", 0.3848, 0.583, 0.9086], ["O", 0.0696, 0.7614, 0.6951], ["O", 0.881, 0.3739, 0.4262], ["O", 0.3257, 0.4987, 0.8655], ["O", 0.1276, 0.9395, 0.827], ["Al", 0.2651, 0.617, 0.5059], ["Al", 0.9801, 0.9006, 0.8447], ["O", 0.032, 0.9128, 0.5439], ["O", 0.6241, 0.7582, 0.7946], ["O", 0.3104, 0.1746, 0.6347], ["Al", 0.599, 0.7835, 0.9165], ["O", 0.5802, 0.0127, 0.822], ["O", 0.9844, 0.1543, 0.962], ["O", 0.1247, 0.625, 0.992], ["O", 0.3187, 0.1198, 0.8026], ["O", 0.794, 0.989, 0.9568], ["O", 0.0008, 0.5253, 0.713], ["O", 0.4335, 0.5471, 0.7869], ["O", 0.0827, 0.8214, 0.6112], ["Ta", 0.9946, 0.3568, 0.717], ["O", 0.2433, 0.2084, 0.5474], ["Al", 0.8622, 0.6956, 0.8285], ["Al", 0.705, 0.914, 0.6226], ["Al", 0.6895, 0.9066, 0.7964], ["O", 0.6255, 0.1271, 0.9892], ["O", 0.9025, 0.3922, 0.521], ["Al", 0.5727, 0.6818, 0.5927], ["O", 0.4517, 0.0052, 0.6742], ["O", 0.2106, 0.2154, 0.8904], ["O", 0.9684, 0.7465, 0.8661], ["Al", 0.2979, 0.511, 0.8124], ["Ta", 0.7215, 0.3155, 0.6608], ["O", 0.5402, 0.5405, 0.6103], ["Al", 0.0707, 0.9011, 0.7228], ["O", 0.8439, 0.2698, 0.6245], ["Ta", 0.429, 0.2118, 0.6742], ["O", 0.2389, 0.3733, 0.7925], ["O", 0.1131, 0.255, 0.7438], ["O", 0.378, 0.8776, 0.9908], ["O", 0.8936, 0.6162, 0.7836], ["Ta", 0.3589, 0.1224, 0.5001], ["O", 0.7123, 0.9691, 0.7482], ["O", 0.7489, 0.5389, 0.9544], ["O", 0.1753, 0.4805, 0.5186], ["O", 0.5225, 0.4646, 0.9169], ["O", 0.7801, 0.5645, 0.8511], ["Ta", 0.5681, 0.6238, 0.7634], ["Al", 0.0702, 0.2761, 0.8753], ["Al", 0.7871, 0.2576, 0.8684], ["O", 0.3148, 0.9725, 0.5863], ["O", 0.553, 0.6545, 0.8851], ["Al", 0.7026, 0.6533, 0.675], ["Al", 0.4145, 0.918, 0.6272], ["Al", 0.5899, 0.1493, 0.5781], ["O", 0.2688, 0.2275, 0.4647], ["O", 0.8798, 0.3662, 0.9872], ["Al", 0.0753, 0.3402, 0.8032], ["O", 0.0546, 0.4142, 0.8502], ["O", 0.0052, 0.5485, 0.4612], ["Al", 0.0786, 0.0153, 0.5057], ["Al", 0.3486, 0.9019, 0.7119], ["O", 0.9716, 0.7774, 0.9586], ["O", 0.3036, 0.4107, 0.5969], ["O", 0.0475, 0.7957, 0.767], ["O", 0.303, 0.013, 0.8804], ["O", 0.4837, 0.1739, 0.8936], ["Al", 0.164, 0.7448, 0.652], ["Al", 0.5865, 0.0563, 0.8752], ["O", 0.3008, 0.8392, 0.6623], ["O", 0.3324, 0.7655, 0.7457], ["O", 0.6965, 0.9475, 0.675], ["O", 0.4678, 0.0602, 0.4598], ["O", 0.9797, 0.1417, 0.5197], ["Al", 0.0055, 0.2536, 0.6183], ["O", 0.2332, 0.7397, 0.5424], ["O", 0.2467, 0.9961, 0.5099], ["O", 0.5287, 0.9131, 0.895], ["Al", 0.2038, 0.0857, 0.8422], ["O", 0.177, 0.5924, 0.6402], ["Al", 0.9024, 0.8063, 0.9134], ["Al", 0.0803, 0.7604, 0.5594], ["Al", 0.3559, 0.8452, 0.5508], ["O", 0.8454, 0.9581, 0.6062], ["Ta", 0.5524, 0.6895, 0.4969], ["Al", 0.8852, 0.0869, 0.9229], ["Ta", 0.2204, 0.801, 0.787], ["Al", 0.5939, 0.02, 0.7097], ["O", 0.7223, 0.4842, 0.6661], ["O", 0.6082, 0.1875, 0.692], ["O", 0.6848, 0.5046, 0.7681], ["O", 0.8214, 0.7341, 0.7071], ["O", 0.2373, 0.685, 0.4584], ["O", 0.3657, 0.8718, 0.8198], ["Al", 0.0069, 0.5179, 0.5131], ["O", 0.7277, 0.1917, 0.5529], ["Al", 0.9637, 0.6736, 0.7336]]}, "structure_after_r2scan": {"lattice_angstrom": [[10.88, 0.0, 0.0], [0.0, 10.88, 0.0], [0.0, 0.0, 32.677]], "sites_fractional": [["Si", 0.9777, 0.965, 0.413], ["Si", 0.282, 0.2833, 0.4165], ["Si", 0.9689, 0.4887, 0.4163], ["Si", 0.269, 0.7504, 0.4147], ["Si", 0.4545, 0.9804, 0.4139], ["Si", 0.7794, 0.2631, 0.4136], ["Si", 0.49, 0.4872, 0.4131], ["Si", 0.7525, 0.7816, 0.4186], ["Si", 0.1239, 0.3827, 0.3785], ["Si", 0.3634, 0.1287, 0.3727], ["Si", 0.1218, 0.8587, 0.3745], ["Si", 0.38, 0.6221, 0.3714], ["Si", 0.6265, 0.367, 0.3754], ["Si", 0.8807, 0.1184, 0.3735], ["Si", 0.6176, 0.8862, 0.376], ["Si", 0.8581, 0.6294, 0.377], ["Si", 0.0052, 0.2515, 0.3341], ["Si", 0.2412, 0.9951, 0.333], ["Si", 0.9929, 0.742, 0.333], ["Si", 0.2483, 0.4991, 0.3328], ["Si", 0.4996, 0.2466, 0.3328], ["Si", 0.7476, 0.0018, 0.3327], ["Si", 0.5029, 0.7531, 0.3326], ["Si", 0.7462, 0.4982, 0.3333], ["Si", 0.125, 0.125, 0.2913], ["Si", 0.375, 0.375, 0.2913], ["Si", 0.125, 0.625, 0.2913], ["Si", 0.375, 0.875, 0.2913], ["Si", 0.625, 0.125, 0.2913], ["Si", 0.875, 0.375, 0.2913], ["Si", 0.625, 0.625, 0.2913], ["Si", 0.875, 0.875, 0.2913], ["Si", 0.0, 0.0, 0.2497], ["Si", 0.25, 0.25, 0.2497], ["Si", 0.0, 0.5, 0.2497], ["Si", 0.25, 0.75, 0.2497], ["Si", 0.5, 0.0, 0.2497], ["Si", 0.75, 0.25, 0.2497], ["Si", 0.5, 0.5, 0.2497], ["Si", 0.75, 0.75, 0.2497], ["Si", 0.125, 0.375, 0.2081], ["Si", 0.375, 0.125, 0.2081], ["Si", 0.125, 0.875, 0.2081], ["Si", 0.375, 0.625, 0.2081], ["Si", 0.625, 0.375, 0.2081], ["Si", 0.875, 0.125, 0.2081], ["Si", 0.625, 0.875, 0.2081], ["Si", 0.875, 0.625, 0.2081], ["Si", 0.0, 0.25, 0.1665], ["Si", 0.25, 0.0, 0.1665], ["Si", 0.0, 0.75, 0.1665], ["Si", 0.25, 0.5, 0.1665], ["Si", 0.5, 0.25, 0.1665], ["Si", 0.75, 0.0, 0.1665], ["Si", 0.5, 0.75, 0.1665], ["Si", 0.75, 0.5, 0.1665], ["Si", 0.125, 0.125, 0.1249], ["Si", 0.375, 0.375, 0.1249], ["Si", 0.125, 0.625, 0.1249], ["Si", 0.375, 0.875, 0.1249], ["Si", 0.625, 0.125, 0.1249], ["Si", 0.875, 0.375, 0.1249], ["Si", 0.625, 0.625, 0.1249], ["Si", 0.875, 0.875, 0.1249], ["Si", 0.0007, 0.9992, 0.0827], ["Si", 0.2495, 0.251, 0.0828], ["Si", 0.0034, 0.4952, 0.0811], ["Si", 0.2476, 0.7532, 0.0833], ["Si", 0.5079, 0.9937, 0.085], ["Si", 0.7468, 0.2552, 0.085], ["Si", 0.5022, 0.4999, 0.0824], ["Si", 0.7535, 0.7465, 0.0812], ["Si", 0.131, 0.3707, 0.0365], ["Si", 0.3805, 0.1201, 0.0471], ["Si", 0.1272, 0.8795, 0.039], ["Si", 0.3768, 0.6286, 0.0429], ["Si", 0.6306, 0.379, 0.0397], ["Si", 0.8713, 0.1307, 0.0457], ["Si", 0.6335, 0.8772, 0.0397], ["Si", 0.8785, 0.6204, 0.0381], ["Si", 0.9776, 0.2573, 0.0008], ["Si", 0.2842, 0.986, 0.0022], ["Si", 0.0265, 0.7281, 0.9996], ["Si", 0.2382, 0.5285, 0.9995], ["Si", 0.52, 0.2242, 0.0069], ["Si", 0.7363, 0.0325, 0.0007], ["Si", 0.4813, 0.7731, 0.003], ["Si", 0.781, 0.4718, 0.9949], ["O", 0.1861, 0.6311, 0.8053], ["O", 0.5541, 0.5558, 0.4511], ["O", 0.9169, 0.2049, 0.8942], ["O", 0.9173, 0.3669, 0.7749], ["O", 0.9534, 0.9598, 0.8942], ["O", 0.0561, 0.3218, 0.6615], ["O", 0.0573, 0.0909, 0.6055], ["O", 0.7498, 0.3432, 0.8368], ["O", 0.6887, 0.3081, 0.9128], ["O", 0.6772, 0.7569, 0.4609], ["Al", 0.8029, 0.4599, 0.8028], ["Al", 0.5305, 0.2688, 0.9205], ["O", 0.436, 0.7754, 0.5917], ["O", 0.2605, 0.061, 0.9606], ["Ta", 0.6777, 0.4842, 0.8941], ["O", 0.8179, 0.862, 0.8177], ["O", 0.4609, 0.1491, 0.5394], ["O", 0.9799, 0.6293, 0.5444], ["Al", 0.1493, 0.4284, 0.6277], ["Al", 0.1943, 0.3525, 0.5529], ["Al", 0.7895, 0.8873, 0.7085], ["O", 0.7086, 0.0866, 0.8739], ["O", 0.0634, 0.1724, 0.8244], ["O", 0.6333, 0.6669, 0.5426], ["O", 0.4492, 0.9557, 0.742], ["O", 0.3053, 0.5027, 0.9539], ["O", 0.1916, 0.9479, 0.7334], ["O", 0.4524, 0.8274, 0.5087], ["Al", 0.3039, 0.1043, 0.9132], ["O", 0.5591, 0.6402, 0.7081], ["O", 0.8161, 0.2742, 0.703], ["Al", 0.9807, 0.9437, 0.5944], ["Al", 0.2206, 0.0996, 0.5899], ["O", 0.5539, 0.2572, 0.6155], ["O", 0.3368, 0.1952, 0.7231], ["Al", 0.2374, 0.2147, 0.7636], ["O", 0.6614, 0.7283, 0.6284], ["O", 0.4546, 0.2786, 0.966], ["O", 0.8678, 0.8737, 0.4294], ["Ta", 0.8281, 0.2278, 0.5122], ["O", 0.7492, 0.77, 0.9066], ["O", 0.0469, 0.0146, 0.453], ["O", 0.7519, 0.2076, 0.4606], ["O", 0.5655, 0.9881, 0.601], ["O", 0.4087, 0.5847, 0.5132], ["O", 0.3851, 0.3871, 0.4282], ["Al", 0.4412, 0.3982, 0.6147], ["Al", 0.3605, 0.848, 0.8708], ["O", 0.4164, 0.3649, 0.6673], ["O", 0.3249, 0.7112, 0.8936], ["Al", 0.4098, 0.9862, 0.7922], ["O", 0.5315, 0.7146, 0.9604], ["O", 0.0638, 0.3509, 0.5867], ["O", 0.3663, 0.8633, 0.4249], ["O", 0.9226, 0.9686, 0.7069], ["Ta", 0.3779, 0.5512, 0.9045], ["O", 0.0495, 0.7476, 0.692], ["O", 0.8785, 0.3701, 0.4251], ["O", 0.2946, 0.4776, 0.8633], ["O", 0.1091, 0.928, 0.8216], ["Al", 0.2547, 0.6069, 0.5032], ["Al", 0.9644, 0.9007, 0.8434], ["O", 0.0198, 0.9039, 0.5421], ["O", 0.6071, 0.7459, 0.7933], ["O", 0.2933, 0.1629, 0.6327], ["Al", 0.5965, 0.7618, 0.9148], ["O", 0.5522, 0.9953, 0.8181], ["O", 0.0149, 0.1647, 0.9639], ["O", 0.131, 0.626, 0.9867], ["O", 0.297, 0.1038, 0.8], ["O", 0.807, 0.0048, 0.9578], ["O", 0.9774, 0.5107, 0.7135], ["O", 0.4135, 0.5346, 0.7867], ["O", 0.0682, 0.8091, 0.6089], ["Ta", 0.9694, 0.3426, 0.7167], ["O", 0.2251, 0.196, 0.546], ["Al", 0.8495, 0.6951, 0.8295], ["Al", 0.6885, 0.896, 0.6209], ["Al", 0.6709, 0.896, 0.7958], ["O", 0.6221, 0.126, 0.9875], ["O", 0.8894, 0.3836, 0.5196], ["Al", 0.5577, 0.6651, 0.59], ["O", 0.4325, 0.9918, 0.6711], ["O", 0.1943, 0.1891, 0.8862], ["O", 0.9612, 0.7478, 0.8642], ["Al", 0.2749, 0.4956, 0.8105], ["Ta", 0.702, 0.2995, 0.6588], ["O", 0.5252, 0.5215, 0.6054], ["Al", 0.0495, 0.8883, 0.7191], ["O", 0.8275, 0.2551, 0.6236], ["Ta", 0.4101, 0.1959, 0.673], ["O", 0.2152, 0.3588, 0.7898], ["O", 0.0866, 0.2387, 0.7432], ["O", 0.3795, 0.8759, 0.9887], ["O", 0.8785, 0.6097, 0.7846], ["Ta", 0.3475, 0.1121, 0.498], ["O", 0.6906, 0.9544, 0.7466], ["O", 0.734, 0.5191, 0.9468], ["O", 0.1637, 0.471, 0.5179], ["O", 0.5039, 0.414, 0.8972], ["O", 0.7721, 0.5655, 0.8515], ["Ta", 0.552, 0.6077, 0.7642], ["Al", 0.0551, 0.2607, 0.8743], ["Al", 0.7715, 0.2306, 0.8726], ["O", 0.3004, 0.9593, 0.5842], ["O", 0.5543, 0.6184, 0.8894], ["Al", 0.6853, 0.6363, 0.6741], ["Al", 0.3987, 0.9026, 0.6246], ["Al", 0.5773, 0.134, 0.5759], ["O", 0.2626, 0.2231, 0.4634], ["O", 0.8823, 0.3657, 0.9829], ["Al", 0.052, 0.3226, 0.8018], ["O", 0.0342, 0.3968, 0.8488], ["O", 0.9988, 0.5446, 0.4604], ["Al", 0.0663, 0.009, 0.5042], ["Al", 0.3263, 0.8876, 0.7086], ["O", 0.9728, 0.7788, 0.9574], ["O", 0.2878, 0.3955, 0.596], ["O", 0.0261, 0.7841, 0.7633], ["O", 0.281, 0.9839, 0.8775], ["O", 0.4636, 0.1381, 0.8969], ["Al", 0.146, 0.73, 0.6497], ["Al", 0.5652, 0.0293, 0.872], ["O", 0.2835, 0.8238, 0.6593], ["O", 0.3077, 0.7515, 0.7422], ["O", 0.6742, 0.9267, 0.6735], ["O", 0.4601, 0.0531, 0.459], ["O", 0.966, 0.1325, 0.5193], ["Al", 0.9896, 0.2394, 0.6175], ["O", 0.22, 0.7296, 0.5397], ["O", 0.2341, 0.9863, 0.5073], ["O", 0.5133, 0.8818, 0.8894], ["Al", 0.1844, 0.069, 0.8402], ["O", 0.16, 0.5773, 0.6388], ["Al", 0.9002, 0.8089, 0.9129], ["Al", 0.0676, 0.7507, 0.5569], ["Al", 0.3437, 0.833, 0.5482], ["O", 0.83, 0.941, 0.6056], ["Ta", 0.5451, 0.6844, 0.495], ["Al", 0.9215, 0.0804, 0.9301], ["Ta", 0.1974, 0.7854, 0.784], ["Al", 0.5733, 0.003, 0.7076], ["O", 0.7057, 0.4681, 0.6646], ["O", 0.5894, 0.1697, 0.6903], ["O", 0.6686, 0.4902, 0.7722], ["O", 0.8019, 0.7187, 0.7064], ["O", 0.2318, 0.6777, 0.4559], ["O", 0.344, 0.8522, 0.816], ["Al", 0.9937, 0.5087, 0.5118], ["O", 0.7131, 0.1782, 0.5505], ["Al", 0.9439, 0.6611, 0.733]]}, "definitions": "The barrier for holes is the channel's valence edge less the insulator's, and that for electrons is the insulator's conduction edge less the channel's. By our own rule, the glass's valence edge passes over one filled level for every 20 anions, which in oxides usually puts it 0.2 to 0.7 eV under the highest, and with nitrogen can put it further. Its conduction edge passes over up to as many empty levels that are spread over fewer than ten atoms.", "run_times": ["r²SCAN and HSE06 on the channel's crystal in our DFT code (8 atoms): 26 s on 16 vCPUs (Intel Xeon).", "melt, quench and vibrations of the glass with PET-MAD, 6 runs (119 atoms): 1,177 to 2,408 s each on 4 vCPUs (AMD EPYC, Intel Xeon).", "r²SCAN relaxation of the glass in our DFT code, 6 runs (119 atoms): 113 to 443 s each on 16 vCPUs (AMD EPYC, Intel Xeon).", "levels of the glass in our DFT code, once with HSE06 and twice with dielectric-dependent PBE0, 6 runs (119 atoms): 193 to 352 s each on 16 vCPUs (AMD EPYC, Intel Xeon).", "melt and quench of the insulator on the channel with PET-MAD, 10 runs (239 atoms): 694 to 1,886 s each on 16 vCPUs (AMD EPYC, Intel Xeon).", "r²SCAN relaxation of the stack in our DFT code, 10 runs (239 atoms): 108 to 415 s each on 16 vCPUs (AMD EPYC, Intel Xeon)."]}